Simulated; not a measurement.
{"formula": "Ag2SbAsSe4", "space_group": "Imma", "property": "electric field gradients and quadrupole couplings", "method": {"name": "r²SCAN", "program": "dft", "known_error": "In our tests on 74 crystals, 83 quadrupole couplings of various elements lay typically 10% from the measured ones, and within 25% four times in five, though small ones can be far off."}, "notes": ["Spin–orbit coupling is left out, which can move the gradients at and beside Sb. In our tests it moved some heavy elements' by next to nothing, and Bi's in Bi₂Se₃ by over half.", "The remaining notes are on the crystal's structure and ground state.", "r²SCAN puts Cu's and Ag's filled d levels too high, so such a compound's gap is typically 0.6 to 1.1 eV too narrow, and can close."], "caution": "Some of these results are doubtful; see the notes after them.", "values": {"sites": null}, "structure": {"cell": {"a": 7.935, "b": 8.087, "c": 11.296}, "sites": [["Ag", "4a", 0, 0, 0], ["Ag", "4c", 0.25, 0.25, 0.25], ["Sb", "4b", 0, 0, 0.5], ["As", "4d", 0.25, 0.25, 0.75], ["Se", "8h", 0, 0.0113, 0.7529], ["Se", "8i", 0.2449, 0.25, 0.9953]], "relaxed_in": "r²SCAN", "starting_structure": "a calculated one from the Alexandria database"}, "ground_state": {"method": "r²SCAN", "program": "dft", "energy_above_hull_meV_per_atom": 61, "magnetic_order": "none"}, "notes_on_the_results": {"notes": ["The gradients are for atoms at rest. Vzz is the tensor's principal value of largest size, in 10²¹ V/m², and η its asymmetry. C_Q is the size of eQVzz/h, for ⁷⁵As, which has spin 3/2 and Q = +311 mb (Stone, IAEA, INDC(NDS)-0833, 2021). A site's number counts its element's sites in the structure's order. None is given as a value, since a gradient at As didn't settle.", "The gradient at As didn't settle, since its Vzz of about +0.31 changes by 0.10 on a coarser mesh of k-points.", "Vzz at other sites: Ag1 −0.60, Ag2 +0.59, Sb −0.69, Se1 −3.32, Se2 +3.89.", "At another element's site that isn't called unsure, a coarser mesh of k-points may change the gradient by up to a quarter, or by 0.04 × 10²¹ V/m² where it is small."]}, "run_times": {"this_property": ["r²SCAN single point with electric field gradients, 2 runs (16 atoms): 13 s (288 k-points) and 28 s (8×8×8 k-mesh) on 16 vCPUs (AMD EPYC)."]}}